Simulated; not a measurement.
{"formula": "Sc8ZnC4", "space_group": "C2/m", "property": "plasma frequency and Fermi velocity", "method": {"name": "r²SCAN", "program": "The DFT code and BoltzTraP2 26.3.1", "known_error": "In our tests on 28 metals, its plasma frequencies missed the measured ones by 13% in the median and were mostly too high, most of all in the magnets Fe and FeSn, at 1.7 and 2.6 times the measured."}, "notes": ["BoltzTraP2 interpolated the bands from 686 irreducible k-points. The sums over the Fermi surface are at 300 K, without spin–orbit coupling. The plasma frequency is Drude's, unscreened. All electrons are taken to have one mean free path λ, which isn't calculated. Correlations that make electrons heavier are left out.", "These are the figures of the magnetic order that is given, and can change much with that order."], "caution": "The crystal's structure or ground state is in some doubt; see the notes after the results.", "structure": {"cell": {"a": 16.116, "b": 3.356, "c": 11.146, "beta": 132.57}, "sites": [["Sc", "4i", 0.0429, 0, 0.7261], ["Sc", "4i", 0.3024, 0, 0.9412], ["Sc", "4i", 0.3417, 0, 0.6634], ["Sc", "4i", 0.3592, 0, 0.4027], ["Zn", "2a", 0, 0, 0], ["C", "4i", 0.1486, 0, 0.4663], ["C", "4i", 0.3321, 0, 0.1732]], "relaxed_in": "r²SCAN", "starting_structure": "a calculated one from the Alexandria database"}, "values": {"plasma_frequency_eV": 1.82, "rms_fermi_velocity_1e5_m_per_s": 2.1, "resistivity_times_mean_free_path_1e-16_ohm_m2": 35.4, "lowest_plasma_frequency_eV": 1.03, "highest_plasma_frequency_eV": 2.71, "resistivity_times_mean_free_path_along_best_axis_1e-16_ohm_m2": 18.1, "resistivity_times_mean_free_path_along_worst_axis_1e-16_ohm_m2": 83.0, "spin_polarisation_of_current_percent": 15}, "ground_state": {"method": "r²SCAN", "program": "dft", "energy_above_hull_meV_per_atom": 72, "magnetic_order": "ferromagnetic"}, "notes_on_the_results": {"notes": ["The plasma frequency is 2.71 eV along b, 1.26 normal to the ab plane and 1.03 along a, with a root mean square of 1.82.", "The resistivity times λ is 18.1 × 10⁻¹⁶ Ω m² along b, 57.4 at 5° from the normal to the ab plane and 83.0 at 5° from a, with a harmonic mean of 35.4.", "The mean plasma frequency is 1.38 eV for the majority spin and 1.19 eV for the minority spin, which add in squares. In these sums the two spins have 0.31 and 0.19 states per eV and atom, with root-mean-square velocities of 2.02 and 2.22 × 10⁵ m/s. With one relaxation time, the current's spin polarisation is 15%, in favour of the majority spin.", "The remaining notes are on the crystal's structure and ground state.", "DFT often gives a metal weak moments that the real one lacks, so this one's may not be real."]}, "run_times": {"this_property": ["r²SCAN single point with band energies, 5 runs (13 atoms, 432 k-points, spin-polarised): from 56 s (bands at 95 k-points) to 88 s (bands at 320 k-points) on 16 vCPUs (AMD EPYC), summing to 6.2 min.", "BoltzTraP2, band interpolation and Boltzmann transport, 3 runs (13 atoms, 16 bands): from 5 s (95 irreducible k-points) to 8 s (686 irreducible k-points) on 4 vCPUs (AMD EPYC), summing to 19 s.", "Together these used 1.7 vCPU-hours."]}}